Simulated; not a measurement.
{"formula": "C16H18RuS2", "space_group": "P-1", "property": "orbital make-up of the electronic states", "method": {"name": "r²SCAN+rVV10, with Löwdin's projections of the states", "program": "our DFT code", "known_error": "In our tests on 61 crystals, our DFT code and VASP agreed within 0.05 eV on a centre and 1 point on a share nine times in ten, but another choice of orbitals often changes a share by 10 to 60% of itself, and typically moves a centre by 0.1 eV, or by 0.3 for an early metal's d and 0.7 for a metal's p."}, "notes": ["Our DFT code projects the states on free atoms' orbitals, made orthogonal by Löwdin's method, and our own script averages over energy, so counts and shares are approximate.", "A shell's centre is the mean energy of the middle 80% of its filled states, over all its element's atoms, and its marks are the means around their 10% and 90% points. Its count includes its share of the bonds, so a formally empty shell has one too.", "Energies are from the valence-band top, and states are counted down to −12 eV, or −17 for C 2p and S 3p. A shell may have gaps between its marks, so its centre is a mean and needn't be a level. Weight in a distant band can pull a mark far out, and the centre too.", "The shares of the highest filled and the lowest empty state are means over any states that are degenerate with them. Those within 0.3 eV can differ, since a flatter band nearby can outweigh that state.", "The rest of the states lies in shells that aren't named, such as most elements' outer s, or in no orbital, as between the atoms. Most metals' empty p shells aren't projected on, so their neighbours' counts and shares take in part of that weight.", "The remaining notes are on the crystal's structure and ground state.", "In a crystal of molecules, the gap in r²SCAN+rVV10 was typically 35 to 45% narrower than by G₀W₀ in our tests."], "values": {"filled_shells": {"Ru 4d": {"electrons_per_atom": 6.9, "centre_eV": -2.27, "lower_mark_eV": -5.5, "upper_mark_eV": -0.5}, "C 2p": {"electrons_per_atom": 3.1, "centre_eV": null, "lower_mark_eV": null, "upper_mark_eV": -2.9}, "H 1s": {"electrons_per_atom": 0.7, "centre_eV": -6.31, "lower_mark_eV": -10.0, "upper_mark_eV": -4.0}, "S 3p": {"electrons_per_atom": 4.3, "centre_eV": -3.31, "lower_mark_eV": -6.8, "upper_mark_eV": -0.5}}, "shares_within_0.3_eV_of_the_valence_band_top_percent": {"S 3p": 47, "C 2p": 25, "Ru 4d": 25, "H 1s": 1, "the rest": 3}, "shares_within_0.3_eV_of_the_conduction_band_bottom_percent": {"Ru 4d": 40, "C 2p": 34, "S 3p": 17, "H 1s": 2, "the rest": 7}, "shares_of_the_highest_filled_state_percent": {"S 3p": 49, "Ru 4d": 24, "C 2p": 24, "H 1s": 1, "the rest": 2}, "shares_of_the_lowest_empty_state_percent": {"Ru 4d": 38, "C 2p": 36, "S 3p": 15, "H 1s": 2, "the rest": 9}}, "structure": {"cell": {"a": 8.05, "b": 9.519, "c": 10.113, "alpha": 65.75, "beta": 83.82, "gamma": 76.96}, "sites": [["Ru", "2i", 0.086, 0.3922, 0.3889], ["C", "2i", 0.0188, 0.6815, 0.7608], ["C", "2i", 0.0416, 0.5137, 0.8233], ["C", "2i", 0.0564, 0.8353, 0.2958], ["C", "2i", 0.0766, 0.9639, 0.1665], ["C", "2i", 0.1022, 0.5548, 0.1579], ["C", "2i", 0.1438, 0.2249, 0.2837], ["C", "2i", 0.2014, 0.7184, 0.3545], ["C", "2i", 0.2144, 0.4115, 0.8638], ["C", "2i", 0.2369, 0.9798, 0.1035], ["C", "2i", 0.2659, 0.4578, 0.2028], ["C", "2i", 0.2911, 0.2923, 0.2629], ["C", "2i", 0.3628, 0.737, 0.2934], ["C", "2i", 0.3814, 0.869, 0.1687], ["C", "2i", 0.4275, 0.7871, 0.8392], ["C", "2i", 0.4444, 0.7804, 0.5905], ["C", "2i", 0.4664, 0.1901, 0.3006], ["H", "2i", 0.0347, 0.9476, 0.8838], ["H", "2i", 0.0864, 0.6815, 0.117], ["H", "2i", 0.1281, 0.7363, 0.7408], ["H", "2i", 0.157, 0.0985, 0.3391], ["H", "2i", 0.2258, 0.3574, 0.9817], ["H", "2i", 0.234, 0.3188, 0.8231], ["H", "2i", 0.2483, 0.0806, 0.0035], ["H", "2i", 0.3147, 0.4789, 0.8181], ["H", "2i", 0.3054, 0.8699, 0.8146], ["H", "2i", 0.3197, 0.8593, 0.5642], ["H", "2i", 0.3721, 0.5141, 0.1938], ["H", "2i", 0.4036, 0.6672, 0.8916], ["H", "2i", 0.4244, 0.6596, 0.6322], ["H", "2i", 0.4502, 0.0678, 0.3494], ["H", "2i", 0.4737, 0.6478, 0.3445], ["H", "2i", 0.4805, 0.1996, 0.5097], ["H", "2i", 0.5075, 0.8847, 0.1234], ["H", "2i", 0.4919, 0.8083, 0.9168], ["S", "2i", 0.144, 0.1803, 0.6203], ["S", "2i", 0.1773, 0.5397, 0.5015]], "relaxed_in": "r²SCAN+rVV10", "starting_structure": "a measured one from the Crystallography Open Database"}, "ground_state": {"method": "r²SCAN+rVV10", "program": "our DFT code", "energy_above_hull_meV_per_atom": 157, "magnetic_order": "none"}, "notes_on_the_results": {"notes": ["Part of C 2p lies far down, among the s bands, which pull its lower mark down to −12.2 eV, and can pull its centre too, which comes out at −6.42 eV, so neither is given as a value.", "The remaining notes are on the crystal's structure and ground state.", "Its volume ends 6% smaller than in the measured structure from which it began. The calculation leaves out thermal and zero-point expansion."]}, "run_times": {"this_property": ["Our DFT code, r²SCAN+rVV10 single point with density of states (74 atoms, 36 k-points, 294-point k-mesh for the density of states): 5.0 min on 16 vCPUs (Intel Xeon)."]}}